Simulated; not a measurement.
{"material": "amorphous SiO₂/largely crystalline HfO₂ with an oxide layer of 75% U and 25% Yb", "family": "dipole layers between amorphous silica and largely crystalline hafnia", "design": {"dopant": "U", "codopant": "Yb", "share": 25}, "added_cations_1e14_per_cm2": {"U": 5.44, "Yb": 1.81}, "method": "Learned potentials made this structure. NEP89 quenched the two films, and PET-MAD relaxed them, and then, with every mass set to 25 u, melted the middle of the stack at 5000 K, held it at 3200 K for 4.5 ps, cooled it to 1400 K in 9 ps and then to 100 K, and relaxed it. r²SCAN in VASP at 420 eV (PAW, Γ point, dipole correction) then relaxed it for up to 12 steps, towards 0.12 eV/Å. Atoms tagged 0 stayed where the potentials put them, and those tagged 2 moved as one body. A threshold shift is the vacuum step of a blank, which is the same stack with a layer of HfO₂, less this stack's. The learned potential is poor for open 4f shells, so it melted Lu in place of Yb, and only the DFT relaxation tells the two apart. There Yb is trivalent, with its 4f electrons held in the core, so their levels are left out of the gap. Our DFT code has no PAW file of Eu, Gd or Yb with 4f in the core, so VASP calculated these cells. The undoped ones are our DFT code's.", "check_against_measurements": "This method missed its check: for six elements, differences between mean shifts were 0.32 V off, where 0.25 was allowed and predicting no change gives 0.44. That supports a large change's direction, and not its size. The other quantities are unchecked. No measured shift was compared for U. No measured shift was compared for Yb.", "limits": "There is no silicon channel, gate metal or fixed charge, and the layer was put at the interface by hand. The potentials have no explicit long-range electrostatics. PET-MAD's energies favour large dipoles more than r²SCAN's do, so it probably exaggerates differences between layers. The slab's free faces can set its gap. The melt's height is fixed by an assumed volume for each oxide, which the added thickness mostly repeats.", "note": "This is one small glass. Its step scatters from glass to glass by 0.6 to 1.2 V, depending on the layer, so only the mean of many is a prediction. A state's shares are of its weight inside VASP's PAW spheres, and another division would give other shares.", "zero_of_the_shifts": "The blank only adds HfO₂ to HfO₂, which should shift nothing, yet its vacuum step lies 0.26 ± 0.05 V from that of the stack with no layer, for an unknown cause. So the zero of these shifts is unsure by about that much, and those from the blank were mostly more negative than the measured ones. This layer's mean shift is negative from the blank and positive from the stack with no layer, so the calculation doesn't show which way it moves a threshold.", "threshold_shift_of_all_cells_V": {"mean": -0.079, "standard_error": 0.065, "cells": 127, "mean_from_the_stack_with_no_layer": 0.186}, "r2SCAN": {"vacuum_step_hafnia_less_silica_eV": -1.583, "slab_gap_eV": 1.47, "highest_filled_state_shares": {"Si": 0.0, "O": 0.87, "Hf": 0.07, "U": 0.06, "Yb": 0.0}, "lowest_empty_state_shares": {"Si": 0.0, "O": 0.01, "Hf": 0.0, "U": 0.99, "Yb": 0.0}, "threshold_shift_V": -0.334, "largest_force_left_eV_per_angstrom": 0.236, "dopants": {"U": {"effective_coordination_number": 4.42, "oxygen_bond_angstrom": 2.015, "share_of_its_oxygens_on_Si": 0.16, "share_of_its_oxygens_on_Hf": 0.52}, "Yb": {"effective_coordination_number": 4.86, "oxygen_bond_angstrom": 2.151, "share_of_its_oxygens_on_Si": 0.8, "share_of_its_oxygens_on_Hf": 0.0}}, "Si_O_Si_bridges": 43, "oxygens_on_one_Si": 10, "O_O_bonds": 0}, "structure_from_the_learned_potentials": {"cell_angstrom": [10.5, 10.5, 30.0], "elements": "Si Si O O Si O Si O O O O O Si O O O Si O O O O Si O O Si O O O O O Si O O O O O O Si O O Si O O O Si O O O O O O Si O Si O O O Si O Si Si O Si Si Si Si Si O Si O Si O O O O Hf O Hf O O Hf O O Hf Hf Hf O Hf Hf O Hf O O O O O O O O Hf Hf O O O Hf Hf O Hf O O O O O Hf O O Hf Hf O O O Hf O O O O O Hf O O O Hf Hf O O O O Hf Hf Hf O O O O U O Yb O O O U O O O O O O O U O O U O O O O O O Yb U O O U", "tags": "11101100101010010100111100111001100011101110011100100000011110100000011022212222111112112111122221212221221222112112221111211121112221221121212111111111111111111111111111111", "positions_angstrom": [[8.906, 6.264, 12.362], [1.092, 5.393, 10.895], [9.361, 7.662, 9.923], [8.092, 8.083, 7.663], [0.268, 3.006, 8.964], [8.204, 7.707, 12.597], [3.524, 4.917, 7.689], [3.116, 3.634, 6.744], [3.538, 0.172, 10.834], [4.098, 6.416, 5.197], [4.282, 3.334, 11.463], [0.769, 2.7, 5.768], [2.69, 0.071, 12.232], [2.774, 8.664, 6.167], [2.64, 6.227, 7.33], [7.589, 1.261, 9.647], [5.498, 5.743, 5.829], [0.449, 4.435, 9.724], [1.29, 6.825, 5.241], [4.812, 10.078, 5.761], [1.981, 4.509, 11.923], [3.574, 4.568, 12.308], [1.761, 6.664, 10.26], [4.018, 8.233, 9.999], [6.309, 0.128, 5.955], [5.06, 5.32, 7.336], [5.432, 7.955, 12.256], [2.95, 7.558, 15.244], [3.641, 4.368, 9.204], [6.863, 2.955, 7.398], [2.055, 2.389, 6.724], [5.146, 2.094, 9.138], [1.576, 9.457, 9.598], [10.346, 6.828, 7.582], [1.585, 2.335, 8.282], [8.13, 5.674, 8.676], [2.293, 2.171, 15.437], [7.794, 0.648, 11.142], [6.988, 9.812, 11.535], [6.619, 6.899, 5.773], [10.454, 1.474, 11.622], [10.347, 2.002, 10.12], [6.167, 6.769, 10.075], [3.594, 10.123, 8.196], [2.75, 7.057, 5.936], [8.06, 5.319, 11.309], [6.267, 4.168, 9.929], [9.358, 0.251, 11.543], [6.418, 1.572, 5.196], [9.166, 7.465, 5.341], [7.352, 1.832, 12.164], [3.431, 10.082, 6.59], [10.021, 4.987, 5.831], [7.791, 7.989, 6.056], [2.642, 0.963, 6.226], [6.151, 4.342, 5.222], [6.517, 0.387, 7.54], [4.841, 7.202, 10.895], [2.241, 8.989, 12.435], [3.156, 9.604, 9.647], [4.796, 3.458, 9.942], [9.66, 3.036, 7.751], [7.145, 5.498, 9.939], [9.029, 7.041, 8.503], [10.364, 6.546, 5.971], [6.956, 3.012, 5.765], [6.589, 1.735, 8.426], [8.534, 3.008, 5.369], [9.867, 3.431, 6.176], [4.321, 3.544, 17.087], [6.877, 8.669, 12.677], [7.341, 9.453, 5.503], [5.922, 7.449, 24.798], [8.315, 9.198, 22.791], [3.115, 0.448, 24.745], [5.447, 4.006, 18.978], [5.593, 2.199, 22.987], [9.732, 0.445, 23.276], [5.922, 0.449, 24.798], [3.065, 9.2, 22.788], [2.832, 5.699, 20.658], [9.14, 8.829, 18.952], [4.208, 4.068, 21.104], [2.822, 2.373, 20.651], [0.162, 3.988, 19.248], [7.066, 9.198, 24.375], [9.986, 3.907, 17.37], [8.265, 2.146, 20.748], [4.48, 7.449, 23.271], [5.21, 2.254, 15.03], [2.573, 9.316, 20.759], [9.436, 3.962, 21.099], [6.927, 3.708, 20.508], [5.593, 5.698, 22.986], [3.064, 2.2, 22.789], [0.673, 0.445, 24.801], [3.064, 5.702, 22.789], [1.082, 9.28, 19.254], [8.363, 3.949, 24.75], [7.917, 5.582, 20.652], [1.818, 5.696, 24.376], [5.922, 3.95, 24.8], [0.343, 9.197, 22.988], [4.242, 7.401, 21.139], [7.067, 5.698, 24.376], [1.818, 2.196, 24.376], [3.895, 4.528, 13.87], [7.067, 2.197, 24.376], [0.672, 3.946, 24.804], [3.113, 3.948, 24.744], [9.493, 7.544, 21.13], [1.319, 5.743, 19.106], [8.314, 2.2, 22.792], [5.421, 7.374, 19.457], [9.477, 2.143, 19.178], [3.114, 7.449, 24.747], [9.73, 7.446, 23.276], [4.481, 3.949, 23.272], [6.968, 7.473, 20.873], [6.915, 0.632, 20.505], [5.057, 0.694, 17.451], [8.692, 2.521, 16.999], [0.342, 5.696, 22.989], [6.575, 5.756, 19.101], [6.509, 9.192, 18.992], [1.688, 7.465, 20.865], [0.342, 2.197, 22.991], [5.23, 0.301, 19.492], [7.426, 0.418, 16.488], [4.178, 0.293, 21.183], [0.674, 7.446, 24.801], [1.819, 9.195, 24.375], [9.73, 3.946, 23.277], [5.081, 7.788, 17.35], [8.363, 7.449, 24.751], [8.364, 0.447, 24.749], [5.853, 5.789, 15.764], [8.079, 9.227, 20.622], [4.482, 0.45, 23.273], [0.647, 0.74, 18.556], [5.593, 9.199, 22.985], [9.348, 0.349, 21.186], [8.314, 5.7, 22.791], [1.711, 0.666, 20.634], [5.488, 4.086, 15.402], [6.89, 3.219, 17.76], [0.639, 8.267, 10.918], [4.123, 5.949, 11.59], [1.268, 7.642, 17.312], [7.754, 7.794, 16.5], [8.141, 3.478, 13.137], [8.876, 5.36, 13.698], [1.371, 1.009, 12.143], [4.444, 2.19, 19.406], [3.614, 0.32, 13.519], [2.244, 0.058, 17.313], [10.458, 6.205, 11.899], [1.646, 3.985, 20.849], [6.659, 9.229, 16.535], [4.078, 5.757, 19.055], [3.847, 9.138, 19.162], [3.051, 8.352, 17.007], [6.436, 4.253, 13.353], [1.641, 2.488, 18.788], [9.931, 2.641, 12.643], [4.262, 9.637, 15.808], [7.995, 3.028, 15.146], [6.437, 9.093, 14.169], [4.028, 8.774, 13.84], [0.09, 7.44, 19.25], [10.007, 0.978, 17.013], [9.312, 5.74, 19.221], [3.607, 1.406, 16.345]]}, "structure_after_r2SCAN": {"cell_angstrom": [10.5, 10.5, 30.0], "elements": "Si Si O O Si O Si O O O O O Si O O O Si O O O O Si O O Si O O O O O Si O O O O O O Si O O Si O O O Si O O O O O O Si O Si O O O Si O Si Si O Si Si Si Si Si O Si O Si O O O O Hf O Hf O O Hf O O Hf Hf Hf O Hf Hf O Hf O O O O O O O O Hf Hf O O O Hf Hf O Hf O O O O O Hf O O Hf Hf O O O Hf O O O O O Hf O O O Hf Hf O O O O Hf Hf Hf O O O O U O Yb O O O U O O O O O O O U O O U O O O O O O Yb U O O U", "tags": "11101100101010010100111100111001100011101110011100100000011110100000011022212222111112112111122221212221221222112112221111211121112221221121212111111111111111111111111111111", "positions_angstrom": [[8.799, 6.28, 12.371], [0.975, 5.384, 10.896], [9.278, 7.667, 9.936], [8.092, 8.083, 7.663], [0.251, 2.979, 8.963], [8.058, 7.701, 12.633], [3.524, 4.917, 7.689], [3.116, 3.634, 6.744], [3.458, 0.161, 10.866], [4.098, 6.416, 5.197], [4.195, 3.296, 11.425], [0.769, 2.7, 5.768], [2.548, 0.073, 12.222], [2.774, 8.664, 6.167], [2.64, 6.227, 7.33], [7.558, 1.248, 9.667], [5.498, 5.743, 5.829], [0.346, 4.411, 9.739], [1.29, 6.825, 5.241], [4.812, 10.078, 5.761], [1.867, 4.476, 11.897], [3.459, 4.52, 12.248], [1.665, 6.647, 10.263], [3.921, 8.224, 9.991], [6.309, 0.128, 5.955], [5.06, 5.32, 7.336], [5.319, 7.898, 12.199], [2.381, 7.465, 14.987], [3.634, 4.376, 9.204], [6.863, 2.955, 7.398], [2.055, 2.389, 6.724], [5.122, 2.069, 9.116], [1.517, 9.487, 9.58], [10.346, 6.828, 7.582], [1.585, 2.335, 8.282], [8.13, 5.674, 8.676], [1.815, 1.987, 15.166], [7.688, 0.627, 11.162], [6.884, 9.795, 11.574], [6.619, 6.899, 5.773], [10.342, 1.494, 11.621], [10.324, 1.947, 10.097], [6.053, 6.716, 10.001], [3.594, 10.123, 8.196], [2.75, 7.057, 5.936], [7.964, 5.347, 11.298], [6.246, 4.125, 9.936], [9.249, 0.27, 11.587], [6.418, 1.572, 5.196], [9.166, 7.465, 5.341], [7.175, 1.819, 12.148], [3.431, 10.082, 6.59], [10.021, 4.987, 5.831], [7.791, 7.989, 6.056], [2.642, 0.963, 6.226], [6.151, 4.342, 5.222], [6.517, 0.387, 7.54], [4.741, 7.151, 10.834], [2.068, 8.991, 12.364], [3.101, 9.617, 9.632], [4.764, 3.425, 9.92], [9.66, 3.036, 7.751], [7.089, 5.484, 9.891], [9.029, 7.041, 8.503], [10.364, 6.546, 5.971], [6.956, 3.012, 5.765], [6.589, 1.735, 8.426], [8.534, 3.008, 5.369], [9.867, 3.431, 6.176], [3.774, 3.294, 16.819], [6.711, 8.642, 12.697], [7.341, 9.453, 5.503], [5.12, 7.171, 24.545], [7.513, 8.92, 22.538], [2.313, 0.17, 24.493], [4.74, 3.736, 18.716], [4.791, 1.921, 22.734], [8.93, 0.167, 23.023], [5.12, 0.171, 24.546], [2.263, 8.922, 22.536], [2.098, 5.408, 20.424], [8.528, 8.633, 18.773], [3.456, 3.777, 20.856], [2.107, 2.097, 20.4], [-0.541, 3.714, 19.048], [6.264, 8.92, 24.123], [9.343, 3.654, 17.197], [7.56, 1.856, 20.5], [3.678, 7.171, 23.019], [4.858, 2.013, 14.882], [1.873, 9.051, 20.493], [8.687, 3.674, 20.844], [6.221, 3.399, 20.2], [4.791, 5.42, 22.733], [2.262, 1.922, 22.536], [-0.129, 0.167, 24.549], [2.262, 5.424, 22.536], [0.518, 8.984, 18.853], [7.561, 3.672, 24.497], [7.196, 5.307, 20.4], [1.016, 5.418, 24.124], [5.12, 3.672, 24.547], [-0.459, 8.919, 22.736], [3.449, 7.145, 20.888], [6.265, 5.42, 24.124], [1.016, 1.918, 24.124], [3.726, 4.44, 13.822], [6.265, 1.92, 24.124], [-0.13, 3.669, 24.552], [2.311, 3.67, 24.492], [8.744, 7.273, 20.877], [0.599, 5.464, 18.901], [7.512, 1.922, 22.539], [4.705, 7.087, 19.254], [8.798, 1.801, 18.918], [2.312, 7.171, 24.495], [8.928, 7.168, 23.024], [3.679, 3.672, 23.019], [6.229, 7.181, 20.648], [6.19, 0.386, 20.267], [4.648, 0.419, 17.244], [8.126, 2.198, 16.816], [-0.46, 5.418, 22.737], [5.853, 5.477, 18.887], [5.827, 8.909, 18.834], [0.909, 7.222, 20.584], [-0.46, 1.919, 22.739], [4.527, 0.055, 19.269], [7.088, 0.186, 16.628], [3.421, 0.038, 20.933], [-0.128, 7.168, 24.548], [1.017, 8.917, 24.123], [8.928, 3.668, 23.024], [4.42, 7.509, 17.166], [7.561, 7.171, 24.498], [7.562, 0.169, 24.496], [5.609, 5.555, 15.772], [7.359, 8.951, 20.405], [3.68, 0.172, 23.021], [0.079, 0.494, 18.243], [4.79, 8.921, 22.733], [8.59, 0.069, 20.962], [7.512, 5.422, 22.539], [0.991, 0.37, 20.339], [5.239, 3.852, 15.32], [6.268, 3.064, 17.434], [0.552, 8.274, 10.862], [4.01, 5.926, 11.58], [0.736, 7.257, 17.048], [7.27, 7.732, 16.444], [7.947, 3.498, 13.048], [8.722, 5.329, 13.683], [1.257, 1.035, 12.166], [3.728, 1.914, 19.129], [3.394, 0.203, 13.589], [1.762, -0.095, 17.037], [10.353, 6.208, 11.91], [0.92, 3.708, 20.647], [6.06, 9.084, 16.497], [3.367, 5.464, 18.849], [3.189, 8.872, 18.922], [2.424, 8.158, 16.801], [6.238, 4.254, 13.245], [0.958, 2.26, 18.598], [9.769, 2.702, 12.572], [3.783, 9.379, 15.687], [7.561, 2.867, 14.974], [6.155, 9.038, 14.163], [3.726, 8.55, 13.71], [-0.591, 7.186, 19.005], [9.607, 0.833, 16.638], [8.614, 5.507, 18.998], [3.185, 1.188, 15.997]]}, "run_times": ["melt and quench of 2 cells with the learned potential PET-MAD, 64 runs (173 atoms): 2,969 to 5,810 s each on 4 vCPUs (AMD EPYC, Intel Xeon).", "r²SCAN relaxation in VASP, 127 runs (173 atoms): 1,730 to 6,597 s each on 16 vCPUs (AMD EPYC, Intel Xeon).", "HSE06 single point in VASP, 4 runs (173 atoms): 1,782 to 3,195 s each on 16 vCPUs (AMD EPYC, Intel Xeon).", "r²SCAN relaxation in VASP, with no result as it passed its time limit: 24,004 s on 16 vCPUs (Intel Xeon)."]}